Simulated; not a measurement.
{"formula": "Li2In2SiSe6", "space_group": "Cc", "property": "point defect", "of": {"defect": "Sn on In's site", "site": ["In", "4a", 0.0222, 0.4035, 0.3127]}, "method": {"name": "r²SCAN+rVV10 supercell at one k-point, searched from several starting structures in PBEsol, corrected for its size, and set against HSE06's band edges", "program": "VASP 6.6.1, with our DFT code for the band edges and the permittivity, and pydefect 0.10.1 for the correction"}, "notes": ["Charges from +1 to −1 were calculated, in a supercell of 66 atoms whose images lie 12.6 Å apart. There, at one mean-value k-point, away from Γ, VASP relaxed twelve defect structures with PBEsol, and then, with r²SCAN+rVV10, the best at each charge that the defect held. A relaxation stops, often at its first step in the second functional, once it is predicted to gain under 4 meV more in the first or 8 meV in the second, and that gain is counted. One that runs out of steps may have up to 50 meV left. The size correction (after Kumagai and Oba) uses a static permittivity of 8.8 to 10.7 by axis. Of two sites it is on the one that is lowest at a charge of +1, by 0.01 eV in PBEsol. Its other charges were started only there, and on another site its levels may differ.", "The remaining notes are on the crystal's structure and ground state.", "The gap in r²SCAN+rVV10 is typically 20 to 30% too narrow, by our tests."], "caution": "Some of these results are doubtful; see the notes after them.", "values": {"host_band_gap_eV": 2.46, "stable_charges": [1, 0, -1], "transition_levels": [{"charges": "+1/0", "above_valence_band_eV": 1.57, "below_conduction_band_eV": 0.89}, {"charges": "0/-1", "above_valence_band_eV": 1.82, "below_conduction_band_eV": 0.63}], "formation_energy_with_fermi_level_at_valence_band_top_eV": {"+1": -1.03, "0": 0.54, "-1": 2.37}, "formation_energy_with_fermi_level_in_mid_gap_eV": 0.2, "growth_for_these_energies": {"favours_the_defect": "most", "chemical_potentials_from_elements_at_0_K_eV": {"Sn": -0.58, "In": -1.37}, "in_equilibrium_with": ["solid SiSe₂ (structure by analogy)", "solid SnSe₂ from the Materials Project", "solid SnSe from the Materials Project", "solid Li₄SiSe₄ from our own calculations"]}, "unpaired_electrons": {"+1": 0, "0": 1, "-1": 0}, "capture_of_a_carrier": {"charge_before": 0, "captures": "hole", "zero_phonon_line_eV": 1.57, "relaxation_energy_eV": 0.57, "mean_phonon_energy_meV": 21, "huang_rhys_factor": 27.8, "classical_barrier_to_nonradiative_capture_eV": 0.43, "emission_peak_if_radiative_eV": 1.0, "emission_width_at_300_K_eV": 0.42}}, "structure": {"cell": {"a": 12.67, "b": 7.368, "c": 12.614, "beta": 109.92}, "sites": [["Li", "4a", 0, 0.1016, 0], ["Li", "4a", 0.2102, 0.3007, 0.6654], ["In", "4a", 0.0222, 0.4035, 0.3127], ["In", "4a", 0.3441, 0.0674, 0.0095], ["Si", "4a", 0.2749, 0.2328, 0.2516], ["Se", "4a", 0.0178, 0.2544, 0.4978], ["Se", "4a", 0.1979, 0.2638, 0.0627], ["Se", "4a", 0.2044, 0.0191, 0.8029], ["Se", "4a", 0.2305, 0.4795, 0.335], ["Se", "4a", 0.3959, 0.2364, 0.6222], ["Se", "4a", 0.4635, 0.2485, 0.3021]], "relaxed_in": "r²SCAN+rVV10", "starting_structure": "a measured one from the Crystallography Open Database"}, "ground_state": {"method": "r²SCAN+rVV10", "program": "our DFT code", "energy_above_hull_meV_per_atom": 0, "magnetic_order": "none"}, "notes_on_the_results": {"notes": ["Aligned by the mean electrostatic potential, HSE06's valence-band top lies 0.32 eV below r²SCAN+rVV10's, and its conduction-band bottom 0.20 eV above r²SCAN+rVV10's, whose gap is 1.94 eV with the supercell's settings. Unless it is said below, a deep level stays put while those edges move, so its depth changes by that edge's shift.", "At a charge of +1, it has 4 Se at 2.57 Å, where In had 4 Se at 2.60 to 2.64 Å. At a charge of 0, with one unpaired electron and 86% of the atoms' spin on one Sn and three Se, it has 4 Se at 2.72 to 2.74 Å, where In had 4 Se at 2.60 to 2.64 Å. At a charge of −1, it has 5 Se at 2.84 to 3.45 Å, where In had 4 Se at 2.60 to 2.64 Å, and lies 0.5 Å off the site.", "At a charge of 0 the defect can capture a hole from the valence-band top, which frees 1.57 eV. The atoms then move, by 5.4 amu^½ Å in mass-weighted distance, and give 0.57 eV to phonons, so the emission peaks at 1.00 eV. Of that relaxation, 0.11 eV is the correction for the cell's size, mostly for the ions' polarisation beyond it. The motion and its forces are only those within the cell. By the forces that set off that motion, the phonons' mean energy is 21 meV, and so the Huang–Rhys factor is 28. That makes the band 0.26 eV wide at half its height in the cold, and 0.42 eV at 300 K. The two states' parabolas cross 0.43 eV up, which is the classical barrier to capture without light. Any error in HSE06's gap passes into these energies. Stiff modes rule the phonons' mean energy, so the Huang–Rhys factor is a lower bound. In our tests in GaN, this method's emission peaks were 0.15 to 0.9 eV too low.", "With the Fermi level less than 1.03 eV above the valence-band top, or less than 0.09 eV below the conduction-band bottom, its energy is below zero, so it would form until it had pushed the Fermi level back.", "Only the nearest neighbours are listed, so longer bonds may be left out. HSE06 often makes so wide a gap too narrow, by a few tenths of an eV or, in the widest, by over 2 eV, so levels may lie further from one edge or both than is given, and one just inside the true gap may be missed. The edges' error also passes into the formation energies of charged states, and of those with a shallow or localised carrier."], "on_the_method": {"known_error": "Twenty donors' levels were 0.15 eV from measured ones on average, but the seven deeper than 0.1 eV were 0.4 off and the worst 1.4; formation energies were 0.5 eV off for Schottky and Frenkel pairs, nearly all in halides, and a like calculation of neutral oxygen vacancies was 0.8 eV off."}}, "run_times": {"this_property": ["Our DFT code, r²SCAN single point (22 atoms, 24 k-points): 23 s on 4 vCPUs (AMD EPYC).", "Our DFT code, r²SCAN single point (22 atoms, 75 k-points): 15 s on 16 vCPUs (AMD EPYC).", "Our DFT code, r²SCAN single point with band energies (22 atoms, 24 k-points, bands at 54 k-points): 36 s on 16 vCPUs (Intel Xeon).", "Our DFT code, r²SCAN single point with band energies (22 atoms, 24 k-points, bands at 5 k-points): 22 s on 4 vCPUs (AMD EPYC).", "Our DFT code, HSE06 single point (22 atoms, 24 k-points): 2.8 min on 32 vCPUs (Intel Xeon).", "Our DFT code, r²SCAN single point with band energies (22 atoms, 32 k-points, bands at 4 k-points): 57 s on 4 vCPUs (Intel Xeon).", "Our DFT code, r²SCAN DFPT Γ-point phonons, permittivity and Born charges with their ground state (22 atoms, 30 k-points, further k-points of its own for the field's response): 7.0 min on 16 vCPUs (Intel Xeon).", "pydefect, finite-size charge corrections, 13 runs: 2 to 3 s each on 4 vCPUs (Intel Xeon), summing to 27 s.", "Its runs, timed or not, include those on the perfect crystal, and any on an element, but not those behind its hull of competing phases."]}}